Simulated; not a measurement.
{"material": "amorphous Al₀.₈Ta₀.₂O₁.₇ on Ge", "family": "amorphous insulators on silicon, germanium and other cubic channels", "design": {"channel": "Ge", "host": "Al", "guest": "Ta", "share": 0.2, "nitrogen": 0}, "what": "one cell of amorphous Al₀.₈Ta₀.₂O₁.₇", "formula": "Al35Ta9O75", "method": "Quenched from the melt with the learned potential PET-MAD, which also gave the vibrations, and relaxed with its cell in r²SCAN (our DFT code). The gap with vibrations is from one snapshot, so its difference from the gap at rest is noisy. A gap is at Γ. It passes over one filled level for every 20 anions, and up to as many empty ones that are spread over fewer than ten atoms. The number of empty levels that are passed over is 0 in r²SCAN, 0 in HSE06, and in dielectric-dependent PBE0 0 at rest and 1 in the snapshot. So those four gaps may not all end on the same level. With no empty level passed over in each, and the same filled ones, the gaps would be 4.32, 5.46, 7.01 and 6.63 eV. Our DFT code is version 0.2.0, and VASP is version 6.6.1, in our patched build r10. PET-MAD gives forces in two ways, as the gradient of its energy and by a quicker direct prediction, which needn't agree with it. This cell was quenched with the gradient, and the glasses in the method's own check against measurements with the direct forces. The optical permittivity is from r²SCAN in VASP.", "check_against_measurements": {"summary": "This method failed its check, against internal photoemission from one group on 12 channels and photoemission from seven groups on silicon. Between channels, a change in the insulator's conduction edge over the channel's valence edge was 0.68 eV off (root mean square), where 0.5 was allowed and predicting no change gives 0.70. A change of insulator was 0.69 eV off for electrons, against 0.64, and 0.87 for holes, against 0.92. Without silica, both were about twice as far off as predicting no change. Against internal photoemission, the conduction edges of insulators other than silica lay 0.5 eV too low on silicon, on average, and 0.5 eV too high on germanium. Barriers for holes were 0.7 eV too high on average, and Al₂O₃'s and HfO₂'s on silicon 0.9 to 2.3 eV too high. Nine of the alloy channels weren't compared, SiGe among them. The channel's gap, which the barrier for electrons subtracts, is unchecked, as are the density, the permittivity and the bonds.", "properties": {}}, "caveats": ["By our own rule, a cell is partly crystallised if its cations' strongest Bragg peak is over half a perfect crystal's. Glassy ones have 0.15 to 0.4 of it, and some lie between.", "The hybrid's gaps of these glasses can miss those of real films by about 2 eV either way. Silica's is 9.9 eV against a measured 8.9 (Afanas'ev and Stesmans, 2000)."], "quench_ps": 13.8, "partly_crystallised": false, "density_g_cm3": 4.267, "optical_permittivity_zz": 3.03, "gap_ev": {"r2scan": 4.317, "hse06": 5.457, "dielectric_dependent_pbe0": 7.013, "dielectric_dependent_pbe0_with_vibrations": 6.799}, "cations": {"Al": {"anions_around": 4.371, "median_bond_angstrom": 1.797}, "Ta": {"anions_around": 5.333, "median_bond_angstrom": 1.943}}, "largest_force_left_ev_angstrom": 0.036, "structure_from_learned_potential": {"lattice_angstrom": [[11.317, 0.0, 0.0], [0.0, 11.317, 0.0], [0.0, 0.0, 11.317]], "sites_fractional": [["O", 0.2712, 0.7421, 0.0148], ["O", 0.1347, 0.7429, 0.4078], ["O", 0.3385, 0.6442, 0.5146], ["O", 0.091, 0.572, 0.9465], ["Al", 0.8513, 0.3396, 0.417], ["O", 0.8431, 0.0351, 0.1385], ["Al", 0.0419, 0.9957, 0.3414], ["O", 0.5488, 0.057, 0.7083], ["Al", 0.7668, 0.3692, 0.8269], ["O", 0.3451, 0.5821, 0.8447], ["O", 0.5173, 0.473, 0.255], ["O", 0.7778, 0.733, 0.8284], ["Al", 0.6121, 0.3485, 0.2688], ["O", 0.6472, 0.2601, 0.8363], ["Al", 0.638, 0.7747, 0.1605], ["O", 0.976, 0.2372, 0.0811], ["Al", 0.2795, 0.3523, 0.0606], ["Al", 0.8855, 0.2115, 0.6445], ["Al", 0.9699, 0.9953, 0.7954], ["Al", 0.4108, 0.8379, 0.2138], ["Ta", 0.5874, 0.2414, 0.0044], ["O", 0.5033, 0.2463, 0.3509], ["Ta", 0.6655, 0.5419, 0.586], ["Al", 0.0999, 0.3424, 0.4827], ["O", 0.8832, 0.6282, 0.3226], ["Al", 0.616, 0.199, 0.6996], ["Ta", 0.8839, 0.8821, 0.0979], ["O", 0.4635, 0.9913, 0.1928], ["Al", 0.5938, 0.8923, 0.4253], ["O", 0.9819, 0.8716, 0.2559], ["O", 0.2608, 0.06, 0.0353], ["Al", 0.8738, 0.6295, 0.8992], ["O", 0.9302, 0.4876, 0.1167], ["O", 0.7079, 0.8474, 0.0313], ["O", 0.127, 0.0339, 0.4645], ["O", 0.1143, 0.6561, 0.1579], ["Al", 0.0356, 0.9603, 0.5796], ["Al", 0.9379, 0.571, 0.4623], ["O", 0.5636, 0.4056, 0.0006], ["O", 0.7322, 0.6852, 0.6147], ["O", 0.3669, 0.4151, 0.6571], ["O", 0.2497, 0.8753, 0.2184], ["Al", 0.0831, 0.5142, 0.0967], ["Al", 0.8752, 0.1352, 0.0225], ["O", 0.0855, 0.0807, 0.2184], ["O", 0.9288, 0.7124, 0.5269], ["O", 0.8837, 0.2882, 0.777], ["O", 0.3478, 0.6859, 0.2748], ["O", 0.1494, 0.3781, 0.1474], ["O", 0.5518, 0.8157, 0.298], ["O", 0.8911, 0.0162, 0.9242], ["Al", 0.2296, 0.8683, 0.7677], ["Ta", 0.2448, 0.1246, 0.8822], ["O", 0.691, 0.4386, 0.707], ["O", 0.1294, 0.7751, 0.8487], ["O", 0.5305, 0.0927, 0.9529], ["O", 0.1792, 0.6107, 0.6648], ["O", 0.7825, 0.4988, 0.925], ["O", 0.9385, 0.9444, 0.4532], ["O", 0.8079, 0.4827, 0.488], ["Ta", 0.4361, 0.1485, 0.2271], ["Al", 0.1711, 0.9803, 0.1297], ["O", 0.6992, 0.6279, 0.1261], ["O", 0.9715, 0.0841, 0.6641], ["Ta", 0.8752, 0.8011, 0.3818], ["O", 0.7073, 0.295, 0.3884], ["Al", 0.1019, 0.6294, 0.7986], ["O", 0.2109, 0.2688, 0.5637], ["O", 0.1249, 0.0228, 0.818], ["O", 0.9235, 0.3119, 0.2804], ["O", 0.5178, 0.2509, 0.5902], ["O", 0.3389, 0.969, 0.829], ["O", 0.058, 0.4857, 0.4628], ["O", 0.3023, 0.4415, 0.3755], ["O", 0.3474, 0.1039, 0.5492], ["O", 0.7384, 0.4202, 0.1951], ["Al", 0.6101, 0.2048, 0.4679], ["Al", 0.6522, 0.7738, 0.9047], ["Al", 0.0652, 0.2498, 0.2204], ["Al", 0.1053, 0.7401, 0.0087], ["O", 0.3999, 0.2539, 0.0957], ["O", 0.9387, 0.8755, 0.6995], ["Al", 0.2014, 0.727, 0.546], ["Al", 0.8172, 0.5586, 0.1999], ["O", 0.1589, 0.8634, 0.6217], ["Al", 0.3557, 0.2553, 0.6304], ["O", 0.7339, 0.1879, 0.5981], ["Al", 0.4902, 0.9967, 0.8395], ["O", 0.2137, 0.2765, 0.9412], ["O", 0.5675, 0.6398, 0.9344], ["O", 0.5538, 0.853, 0.8148], ["Al", 0.8656, 0.7377, 0.6852], ["Ta", 0.3554, 0.5728, 0.6758], ["O", 0.1316, 0.2523, 0.3614], ["Al", 0.8629, 0.3397, 0.1338], ["O", 0.5791, 0.0482, 0.45], ["O", 0.9509, 0.6208, 0.7611], ["Ta", 0.4125, 0.5477, 0.3627], ["O", 0.0628, 0.8924, 0.0553], ["O", 0.3427, 0.7705, 0.7101], ["O", 0.3048, 0.1212, 0.313], ["O", 0.5033, 0.8715, 0.5553], ["Al", 0.1954, 0.7311, 0.2685], ["O", 0.4864, 0.7588, 0.0974], ["O", 0.6094, 0.2163, 0.1688], ["O", 0.544, 0.5193, 0.4769], ["Al", 0.2286, 0.1513, 0.4485], ["O", 0.7843, 0.8105, 0.2262], ["Al", 0.6511, 0.5308, 0.0105], ["Al", 0.4764, 0.0288, 0.5711], ["O", 0.9291, 0.7267, 0.0107], ["O", 0.522, 0.6301, 0.6758], ["O", 0.3535, 0.1928, 0.7754], ["Ta", 0.3911, 0.6369, 0.9965], ["O", 0.7687, 0.255, 0.0177], ["O", 0.9503, 0.283, 0.5222], ["O", 0.3352, 0.4999, 0.0652], ["O", 0.7342, 0.8411, 0.4469], ["Al", 0.4933, 0.7842, 0.6845]]}, "structure_after_r2scan": {"lattice_angstrom": [[11.366, -0.002, -0.016], [-0.002, 11.111, -0.265], [-0.016, -0.265, 11.631]], "sites_fractional": [["O", 0.2722, 0.7431, 0.0139], ["O", 0.1315, 0.7387, 0.4036], ["O", 0.3344, 0.6408, 0.5166], ["O", 0.0861, 0.5714, 0.9424], ["Al", 0.8506, 0.3353, 0.4159], ["O", 0.8518, 0.0218, 0.1137], ["Al", 0.0483, 0.9891, 0.343], ["O", 0.5517, 0.0599, 0.7126], ["Al", 0.7731, 0.3814, 0.8044], ["O", 0.3443, 0.5791, 0.8417], ["O", 0.5181, 0.4718, 0.26], ["O", 0.7793, 0.7447, 0.8276], ["Al", 0.6114, 0.3448, 0.2755], ["O", 0.6693, 0.2624, 0.8341], ["Al", 0.633, 0.7689, 0.1635], ["O", 0.9838, 0.2316, 0.0932], ["Al", 0.268, 0.3565, 0.0729], ["Al", 0.8941, 0.2178, 0.6356], ["Al", 0.9717, 0.0112, 0.7804], ["Al", 0.4068, 0.8368, 0.2145], ["Ta", 0.6129, 0.2437, 0.0015], ["O", 0.5064, 0.2458, 0.3556], ["Ta", 0.664, 0.5449, 0.5824], ["Al", 0.1023, 0.3441, 0.4837], ["O", 0.8815, 0.6224, 0.3253], ["Al", 0.6261, 0.1998, 0.6989], ["Ta", 0.8841, 0.8617, 0.1108], ["O", 0.4578, 0.9877, 0.1829], ["Al", 0.589, 0.8867, 0.4302], ["O", 0.9783, 0.8641, 0.2601], ["O", 0.248, 0.0548, 0.0297], ["Al", 0.8707, 0.6354, 0.889], ["O", 0.9196, 0.4856, 0.1148], ["O", 0.7059, 0.8365, 0.0404], ["O", 0.1334, 0.0266, 0.4638], ["O", 0.1112, 0.6595, 0.1508], ["Al", 0.0426, 0.9586, 0.5751], ["Al", 0.9375, 0.569, 0.4607], ["O", 0.5673, 0.4042, 0.0004], ["O", 0.7333, 0.6895, 0.6179], ["O", 0.3728, 0.4155, 0.654], ["O", 0.2451, 0.8738, 0.2175], ["Al", 0.0698, 0.5164, 0.0903], ["Al", 0.8899, 0.1326, 0.0182], ["O", 0.0864, 0.076, 0.2257], ["O", 0.9273, 0.7143, 0.5261], ["O", 0.8981, 0.3162, 0.755], ["O", 0.3435, 0.6868, 0.2778], ["O", 0.1393, 0.3903, 0.1529], ["O", 0.5476, 0.8154, 0.2989], ["O", 0.8853, 0.0604, 0.8883], ["Al", 0.2278, 0.8682, 0.7662], ["Ta", 0.2428, 0.1256, 0.8839], ["O", 0.6826, 0.4361, 0.6949], ["O", 0.1324, 0.7737, 0.8493], ["O", 0.5292, 0.1069, 0.9496], ["O", 0.179, 0.6081, 0.6656], ["O", 0.7798, 0.5052, 0.9115], ["O", 0.9412, 0.9452, 0.4526], ["O", 0.8087, 0.4814, 0.4881], ["Ta", 0.4297, 0.1475, 0.2334], ["Al", 0.1694, 0.9784, 0.1294], ["O", 0.6929, 0.6172, 0.1265], ["O", 0.9848, 0.0923, 0.6531], ["Ta", 0.8716, 0.7994, 0.3867], ["O", 0.7098, 0.283, 0.3888], ["Al", 0.1008, 0.6254, 0.7963], ["O", 0.2111, 0.2722, 0.565], ["O", 0.1263, 0.021, 0.812], ["O", 0.9315, 0.3137, 0.2869], ["O", 0.5204, 0.2413, 0.5947], ["O", 0.3404, 0.9728, 0.8298], ["O", 0.0632, 0.492, 0.4725], ["O", 0.3026, 0.4414, 0.3676], ["O", 0.3449, 0.1013, 0.5592], ["O", 0.7428, 0.4109, 0.2143], ["Al", 0.6092, 0.203, 0.4691], ["Al", 0.6522, 0.7792, 0.905], ["Al", 0.0714, 0.25, 0.2284], ["Al", 0.1103, 0.7385, 0.0045], ["O", 0.3583, 0.2526, 0.1348], ["O", 0.9396, 0.8825, 0.6924], ["Al", 0.1918, 0.7139, 0.5397], ["Al", 0.8084, 0.5537, 0.2044], ["O", 0.1593, 0.8555, 0.6206], ["Al", 0.3527, 0.2539, 0.6375], ["O", 0.7411, 0.1877, 0.5985], ["Al", 0.4903, 0.0047, 0.8383], ["O", 0.209, 0.2783, 0.9498], ["O", 0.5675, 0.6428, 0.9284], ["O", 0.5561, 0.8587, 0.818], ["Al", 0.8667, 0.7436, 0.6843], ["Ta", 0.3553, 0.5762, 0.676], ["O", 0.1413, 0.2517, 0.3639], ["Al", 0.8689, 0.3349, 0.1467], ["O", 0.5765, 0.0448, 0.4544], ["O", 0.9499, 0.6249, 0.7571], ["Ta", 0.4105, 0.5505, 0.3614], ["O", 0.0581, 0.8872, 0.0593], ["O", 0.3471, 0.7711, 0.7171], ["O", 0.315, 0.1046, 0.3307], ["O", 0.504, 0.8713, 0.5603], ["Al", 0.1915, 0.7297, 0.2666], ["O", 0.4835, 0.7487, 0.1031], ["O", 0.5924, 0.224, 0.1617], ["O", 0.5481, 0.5274, 0.4709], ["Al", 0.2328, 0.148, 0.4543], ["O", 0.7795, 0.8031, 0.234], ["Al", 0.6509, 0.5349, 0.9982], ["Al", 0.4791, 0.0348, 0.5765], ["O", 0.9239, 0.7211, 0.0092], ["O", 0.5226, 0.632, 0.6728], ["O", 0.3456, 0.1997, 0.7793], ["Ta", 0.3902, 0.6347, 0.9924], ["O", 0.7796, 0.2497, 0.033], ["O", 0.9536, 0.2817, 0.5132], ["O", 0.3354, 0.5, 0.0609], ["O", 0.7306, 0.8382, 0.45], ["Al", 0.4952, 0.789, 0.6868]]}, "run_times": ["r²SCAN and HSE06 on the channel's crystal in our DFT code (8 atoms): 44 s on 16 vCPUs (Intel Xeon).", "melt and quench of the insulator on the channel with PET-MAD, 10 runs (239 atoms): 634 to 2,091 s each on 16 vCPUs (AMD EPYC, Intel Xeon).", "r²SCAN relaxation of the stack in our DFT code, 10 runs (239 atoms): 152 to 1,148 s each on 16 vCPUs (AMD EPYC, Intel Xeon).", "melt, quench and vibrations of the glass with PET-MAD, on its energy's gradient, 6 runs (119 atoms): 4,141 to 4,448 s each on 4 vCPUs (AMD EPYC).", "r²SCAN relaxation of the glass in our DFT code, 6 runs (119 atoms): 109 to 292 s each on 16 vCPUs (AMD EPYC).", "levels of the glass in our DFT code, once with HSE06 and twice with dielectric-dependent PBE0, 6 runs (119 atoms): 168 to 453 s each on 16 vCPUs (AMD EPYC, Intel Xeon)."]}